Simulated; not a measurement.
{"formula": "YbHfP2", "space_group": "R-3m", "property": "plasma frequency and Fermi velocity", "method": {"name": "r²SCAN", "program": "The DFT code and BoltzTraP2 26.3.1", "known_error": "In our tests on 28 metals, its plasma frequencies missed the measured ones by 13% in the median and were mostly too high, most of all in the magnets Fe and FeSn, at 1.7 and 2.6 times the measured."}, "notes": ["BoltzTraP2 interpolated the bands from 290 irreducible k-points. The sums over the Fermi surface are at 300 K, without spin–orbit coupling. The plasma frequency is Drude's, unscreened. All electrons are taken to have one mean free path λ, which isn't calculated. Correlations that make electrons heavier are left out.", "The remaining notes are on the crystal's structure and ground state.", "r²SCAN binds trivalent Yb too weakly, by about 0.6 eV for each Yb atom beyond its usual error, and divalent YbCl₂ by 0.4, in our tests against measurement. It also puts Yb's filled 4f levels too high, which narrows the gap of a compound of divalent Yb or closes it."], "caution": "The crystal's structure or ground state is in some doubt; see the notes after the results.", "values": {"plasma_frequency_eV": 2.16, "rms_fermi_velocity_1e5_m_per_s": 3.15, "resistivity_times_mean_free_path_1e-16_ohm_m2": 35.0, "lowest_plasma_frequency_eV": 2.13, "highest_plasma_frequency_eV": 2.23, "resistivity_times_mean_free_path_along_best_axis_1e-16_ohm_m2": 33.5, "resistivity_times_mean_free_path_along_worst_axis_1e-16_ohm_m2": 35.8}, "structure": {"cell": {"a": 3.799, "c": 19.006}, "sites": [["Yb", "3a", 0, 0, 0], ["Hf", "3b", 0, 0, 0.5], ["P", "6c", 0, 0, 0.2443]], "relaxed_in": "r²SCAN", "starting_structure": "a guess, made by putting other elements into another crystal's structure, and relaxing or resizing it with learned potentials"}, "ground_state": {"method": "r²SCAN", "program": "dft", "energy_above_hull_meV_per_atom": 0, "magnetic_order": "none"}, "notes_on_the_results": {"notes": ["The plasma frequency is 2.13 eV in the ab plane and 2.23 along c, with a root mean square of 2.16. On their own k-mesh, these sums have 0.36 states per eV and atom at the Fermi level.", "The resistivity times λ is 35.8 × 10⁻¹⁶ Ω m² in the ab plane and 33.5 along c, with a harmonic mean of 35.0.", "The remaining notes are on the crystal's structure and ground state.", "Spin–orbit coupling takes the ground state's density of states at the Fermi level from 0.39 to 0.90 per eV per atom. So large a change may come from a sharp peak, and is then unreliable."]}, "run_times": {"this_property": ["r²SCAN single point with band energies, 3 runs (4 atoms, 578 k-points): from 9 s (bands at 98 k-points) to 20 s (bands at 320 k-points) on 4 vCPUs (Intel Xeon), summing to 42 s.", "BoltzTraP2, band interpolation and Boltzmann transport, 2 runs (4 atoms, 8 bands): 20 s (290 irreducible k-points) and 34 s (98 irreducible k-points) on 4 vCPUs (Intel Xeon).", "Together these used 6.4 vCPU-minutes."]}}